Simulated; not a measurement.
{"material": "amorphous SiO₂/largely crystalline HfO₂ with an oxide layer of Mo, at 3.6×10¹⁴ cations/cm²", "family": "thinner and thicker dipole layers between amorphous silica and largely crystalline hafnia", "design": {"dopant": "Mo", "codopant": null, "share": 50, "cations": 4}, "added_cations_1e14_per_cm2": {"Mo": 3.63}, "method": "Learned potentials made this structure. NEP89 quenched the two films, and PET-MAD relaxed them, and then, with every mass set to 25 u, melted the middle of the stack at 5000 K, held it at 3200 K for 4.5 ps, cooled it to 1400 K in 9 ps and then to 100 K, and relaxed it. r²SCAN at 500 eV (PAW, Γ point, dipole correction) then relaxed it for up to 12 steps, towards 0.12 eV/Å. Atoms tagged 0 stayed where the potentials put them, and those tagged 2 moved as one body. The undoped stacks' and crystalline oxides' values were calculated beforehand in the DFT code, with the same PAW files. A threshold shift is the vacuum step of a blank, which is the same stack with a layer of HfO₂, less this stack's. The blank's layer has as many cations as this one. What HSE06 adds to the blank is taken from a blank with eight. No cell was tested for whether bonds still join the silica to the hafnia.", "check_against_measurements": "At this dose the method failed its check. With La, Al and Y, mean shifts from the blank were 0.165 V off, where predicting no shift gives 0.166, though the three came out in the measured order. From the stack with no layer, which wasn't the check's zero, they were 0.05 V off. The measured values were interpolated or scaled from other doses, and the other elements and quantities are unchecked at this one. No measured shift was compared for Mo.", "limits": "There is no silicon channel, gate metal or fixed charge, and the layer was put at the interface by hand. The potentials have no explicit long-range electrostatics. PET-MAD's energies favour large dipoles more than r²SCAN's do, so it probably exaggerates differences between layers. The slab's free faces can set its gap. The melt's height is fixed by an assumed volume for each oxide, which the added thickness mostly repeats.", "note": "This is one small glass. Its step scatters from glass to glass by 0.6 to 1.2 V, depending on the layer, so only the mean of many is a prediction. A state's shares are as the DFT code divides it among the atoms, and another division would give other shares.", "zero_of_the_shifts": "The blank only adds HfO₂ to HfO₂, which should shift nothing, yet its vacuum step lies 0.21 ± 0.05 V from that of the stack with no layer, for an unknown cause. So the zero of these shifts is unsure by about that much, and those from the blank were mostly more negative than the measured ones. This layer's mean shift is negative from the blank and positive from the stack with no layer, so the calculation doesn't show which way it moves a threshold.", "r2SCAN": {"vacuum_step_hafnia_less_silica_eV": -1.543, "slab_gap_eV": 2.462, "highest_filled_state_shares": {"Si": 0.0, "O": 0.95, "Hf": 0.04, "Mo": 0.01}, "lowest_empty_state_shares": {"Si": 0.01, "O": 0.36, "Hf": 0.03, "Mo": 0.59}, "threshold_shift_V": -0.035, "largest_force_left_eV_per_angstrom": 0.092, "dopants": {"Mo": {"effective_coordination_number": 4.09, "oxygen_bond_angstrom": 1.805, "share_of_its_oxygens_on_Si": 0.17, "share_of_its_oxygens_on_Hf": 0.67}}, "Si_O_Si_bridges": 45, "oxygens_on_one_Si": 6, "O_O_bonds": 0}, "structure_from_the_learned_potentials": {"cell_angstrom": [10.5, 10.5, 29.0], "elements": "Si O O O O Si O Si O O O O O O O O Si O O O O Si Si O Si Si Si Si O O O O O O O O O Si O O O Si Si O O O Si O Si Si Si Si O O Si O O O O O O O Si Si O O Si Si O Si O O O O O O O Hf O O O O O O Hf Hf Hf Hf Hf Hf Hf O O Hf Hf Hf Hf Hf Hf Hf Hf Hf Hf O O O O O Hf O O O Hf O O Hf O O O O O O O O O O O O O Hf O O Hf O O O O O Hf O O O O O O O O Mo O O O O O O O Mo Mo O Mo O", "tags": "0000011001100101111111111000100010000001101111100111010010010100111111102211121211121211122221211111122122122111212211122212221222112222111221121111111111111111", "positions_angstrom": [[9.438, 1.567, 7.467], [3.667, 6.087, 7.626], [10.252, 8.343, 5.846], [7.912, 2.169, 7.62], [0.241, 3.894, 8.748], [0.511, 7.05, 11.646], [3.971, 6.424, 13.901], [0.986, 3.529, 7.375], [6.335, 0.138, 7.381], [7.026, 5.345, 11.515], [4.898, 9.712, 13.257], [3.45, 8.221, 9.15], [4.907, 9.695, 5.49], [1.095, 1.754, 11.114], [9.073, 8.654, 8.346], [2.596, 3.563, 12.387], [10.212, 3.816, 13.83], [4.728, 3.691, 13.897], [0.224, 5.506, 11.136], [8.13, 6.828, 15.627], [1.905, 7.001, 12.46], [5.694, 6.234, 11.155], [4.218, 3.745, 12.353], [4.523, 5.187, 11.647], [9.998, 4.885, 9.784], [6.342, 1.71, 7.737], [2.511, 9.424, 8.56], [1.383, 8.343, 6.05], [9.998, 7.967, 12.587], [2.467, 2.821, 7.497], [5.47, 8.047, 7.43], [5.261, 2.635, 6.92], [5.99, 0.079, 11.122], [9.355, 0.16, 6.686], [1.267, 4.969, 6.701], [10.402, 2.577, 6.611], [9.43, 6.233, 9.086], [3.481, 10.419, 5.901], [10.253, 1.352, 8.861], [1.689, 10.253, 9.663], [5.425, 6.469, 9.562], [2.72, 5.62, 6.38], [3.72, 0.036, 14.03], [8.8, 3.938, 10.255], [5.963, 1.91, 9.294], [5.762, 7.766, 11.766], [1.789, 2.141, 12.525], [7.583, 8.795, 6.101], [6.082, 9.27, 6.566], [5.981, 1.698, 10.885], [6.064, 9.332, 12.204], [9.487, 7.737, 9.538], [2.229, 6.995, 5.616], [9.822, 10.288, 11.132], [9.071, 9.065, 6.757], [2.196, 9.582, 5.331], [0.545, 2.465, 13.515], [1.453, 8.596, 7.656], [3.56, 4.339, 5.713], [8.374, 8.118, 10.643], [3.37, 10.364, 7.542], [0.466, 7.886, 10.236], [4.518, 7.212, 8.439], [3.714, 2.834, 6.4], [7.649, 9.42, 12.705], [8.928, 4.059, 12.87], [8.976, 9.038, 11.844], [7.928, 3.981, 11.602], [2.777, 0.977, 13.072], [0.407, 0.626, 10.185], [4.68, 2.447, 11.494], [3.457, 1.497, 5.47], [0.249, 9.9, 21.642], [3.753, 2.126, 21.85], [1.602, 6.035, 19.491], [7.508, 4.731, 17.929], [0.48, 9.889, 19.053], [7.252, 0.654, 23.231], [6.915, 4.443, 15.37], [7.248, 9.9, 21.644], [5.677, 3.165, 19.897], [3.453, 10.016, 17.434], [3.681, 2.854, 17.169], [5.5, 7.061, 23.662], [7.501, 5.562, 19.774], [3.751, 0.652, 23.23], [7.321, 2.278, 18.88], [7.435, 9.531, 19.225], [1.946, 5.917, 17.253], [2.0, 8.491, 22.127], [9.0, 3.244, 22.146], [8.998, 4.618, 23.616], [2.001, 1.804, 23.666], [0.173, 4.218, 19.385], [5.5, 8.491, 22.127], [1.968, 9.051, 16.519], [4.674, 1.13, 17.09], [4.77, 4.15, 15.8], [3.723, 6.642, 19.584], [3.732, 3.235, 19.224], [3.692, 9.796, 19.485], [7.249, 5.91, 23.241], [3.749, 5.911, 23.241], [5.349, 8.783, 19.897], [8.999, 7.06, 23.662], [5.498, 9.865, 23.594], [8.467, 1.97, 17.189], [1.998, 4.618, 23.615], [5.501, 3.243, 22.147], [8.444, 0.792, 19.574], [6.106, 2.695, 16.865], [0.11, 2.079, 18.575], [0.25, 5.91, 23.24], [0.529, 4.622, 17.525], [3.748, 4.651, 21.662], [0.251, 0.654, 23.23], [9.521, 3.573, 15.295], [0.668, 7.656, 17.52], [5.582, 6.077, 19.914], [0.249, 4.652, 21.66], [5.5, 4.619, 23.615], [7.25, 4.652, 21.661], [2.262, 8.437, 20.054], [0.25, 2.129, 21.851], [9.003, 9.863, 23.595], [1.999, 7.06, 23.66], [3.6, 5.048, 18.311], [3.75, 7.374, 21.845], [0.249, 7.374, 21.843], [9.0, 8.49, 22.127], [3.279, 7.558, 17.86], [6.15, 0.514, 18.412], [2.002, 3.243, 22.147], [9.001, 1.803, 23.668], [7.25, 7.374, 21.844], [7.252, 2.128, 21.852], [5.354, 6.115, 16.323], [8.696, 3.563, 19.936], [0.259, 7.687, 19.445], [5.503, 1.803, 23.669], [2.001, 9.865, 23.595], [1.943, 3.366, 20.053], [8.944, 8.469, 20.068], [3.745, 9.899, 21.642], [7.181, 2.539, 11.606], [7.477, 1.775, 14.503], [0.599, 0.062, 16.546], [7.085, 6.218, 16.793], [3.725, 1.232, 19.19], [2.727, 9.5, 14.769], [1.755, 7.218, 15.421], [8.648, 9.773, 17.628], [4.486, 0.915, 15.158], [7.228, 7.348, 18.219], [9.49, 6.027, 19.573], [2.322, 6.16, 14.1], [10.068, 0.47, 18.025], [0.715, 5.077, 13.907], [7.853, 2.884, 15.692], [2.827, 4.928, 15.616]]}, "structure_after_r2SCAN": {"cell_angstrom": [10.5, 10.5, 29.0], "elements": "Si O O O O Si O Si O O O O O O O O Si O O O O Si Si O Si Si Si Si O O O O O O O O O Si O O O Si Si O O O Si O Si Si Si Si O O Si O O O O O O O Si Si O O Si Si O Si O O O O O O O Hf O O O O O O Hf Hf Hf Hf Hf Hf Hf O O Hf Hf Hf Hf Hf Hf Hf Hf Hf Hf O O O O O Hf O O O Hf O O Hf O O O O O O O O O O O O O Hf O O Hf O O O O O Hf O O O O O O O O Mo O O O O O O O Mo Mo O Mo O", "tags": "0000011001100101111111111000100010000001101111100111010010010100111111102211121211121211122221211111122122122111212211122212221222112222111221121111111111111111", "positions_angstrom": [[9.438, 1.567, 7.467], [3.667, 6.087, 7.626], [10.252, 8.343, 5.846], [7.912, 2.169, 7.62], [0.241, 3.894, 8.748], [0.456, 7.057, 11.669], [3.858, 6.476, 14.023], [0.986, 3.529, 7.375], [6.335, 0.138, 7.381], [6.966, 5.373, 11.518], [4.822, 9.763, 13.316], [3.45, 8.221, 9.15], [4.907, 9.695, 5.49], [1.013, 1.734, 11.148], [9.073, 8.654, 8.346], [2.5, 3.601, 12.309], [10.128, 3.889, 13.852], [4.529, 3.754, 13.93], [0.22, 5.508, 11.142], [7.804, 7.065, 15.654], [1.828, 7.054, 12.524], [5.64, 6.28, 11.181], [4.116, 3.81, 12.356], [4.453, 5.268, 11.701], [9.994, 4.888, 9.784], [6.342, 1.71, 7.737], [2.511, 9.424, 8.56], [1.383, 8.343, 6.05], [9.912, 7.964, 12.588], [2.467, 2.821, 7.497], [5.47, 8.047, 7.43], [5.261, 2.635, 6.92], [5.9, 0.138, 11.175], [9.355, 0.16, 6.686], [1.267, 4.969, 6.701], [10.402, 2.577, 6.611], [9.43, 6.233, 9.086], [3.481, 10.419, 5.901], [10.253, 1.352, 8.861], [1.677, 10.249, 9.668], [5.406, 6.483, 9.58], [2.72, 5.62, 6.38], [3.638, 0.106, 14.073], [8.772, 3.971, 10.252], [5.941, 1.906, 9.293], [5.684, 7.813, 11.792], [1.708, 2.188, 12.532], [7.583, 8.795, 6.101], [6.082, 9.27, 6.566], [5.929, 1.748, 10.893], [5.979, 9.38, 12.24], [9.463, 7.736, 9.543], [2.229, 6.995, 5.616], [9.765, 10.27, 11.104], [9.071, 9.065, 6.757], [2.196, 9.582, 5.331], [0.487, 2.55, 13.548], [1.453, 8.596, 7.656], [3.56, 4.339, 5.713], [8.32, 8.107, 10.626], [3.37, 10.364, 7.542], [0.428, 7.896, 10.262], [4.518, 7.212, 8.439], [3.714, 2.834, 6.4], [7.581, 9.441, 12.69], [8.871, 4.119, 12.859], [8.902, 9.038, 11.83], [7.881, 4.019, 11.586], [2.725, 1.057, 13.097], [0.376, 0.606, 10.186], [4.652, 2.543, 11.494], [3.457, 1.497, 5.47], [-0.029, 10.143, 21.709], [3.475, 2.369, 21.917], [1.319, 6.258, 19.558], [7.264, 4.916, 17.987], [0.231, 10.117, 19.114], [6.974, 0.897, 23.298], [6.725, 4.636, 15.394], [6.97, 10.142, 21.711], [5.425, 3.395, 19.933], [3.146, 10.265, 17.486], [3.499, 3.059, 17.223], [5.222, 7.304, 23.729], [7.235, 5.782, 19.835], [3.473, 0.895, 23.296], [7.077, 2.528, 18.897], [7.19, 9.786, 19.285], [1.707, 6.12, 17.335], [1.722, 8.734, 22.193], [8.723, 3.487, 22.213], [8.721, 4.861, 23.682], [1.724, 2.047, 23.733], [-0.087, 4.441, 19.45], [5.223, 8.734, 22.193], [1.737, 9.241, 16.542], [4.451, 1.314, 17.137], [4.574, 4.309, 15.809], [3.462, 6.868, 19.676], [3.472, 3.432, 19.284], [3.405, 10.002, 19.538], [6.972, 6.153, 23.308], [3.472, 6.154, 23.307], [5.069, 9.014, 19.963], [8.722, 7.302, 23.728], [5.221, 10.108, 23.66], [8.258, 2.187, 17.228], [1.72, 4.861, 23.682], [5.224, 3.485, 22.214], [8.17, 1.045, 19.629], [5.901, 2.886, 16.864], [-0.134, 2.294, 18.621], [-0.028, 6.153, 23.306], [0.259, 4.862, 17.595], [3.47, 4.893, 21.728], [-0.027, 0.897, 23.296], [9.375, 3.678, 15.294], [0.438, 7.868, 17.579], [5.317, 6.3, 19.998], [-0.029, 4.895, 21.727], [5.222, 4.862, 23.682], [6.973, 4.895, 21.727], [1.98, 8.652, 20.133], [-0.027, 2.372, 21.918], [8.725, 10.106, 23.661], [1.721, 7.303, 23.727], [3.313, 5.264, 18.432], [3.473, 7.617, 21.912], [-0.029, 7.616, 21.91], [8.723, 8.732, 22.194], [3.037, 7.795, 17.946], [5.918, 0.73, 18.433], [1.724, 3.486, 22.213], [8.723, 2.046, 23.735], [6.972, 7.616, 21.91], [6.974, 2.371, 21.919], [5.093, 6.242, 16.424], [8.423, 3.793, 19.997], [-0.014, 7.912, 19.497], [5.225, 2.046, 23.736], [1.724, 10.108, 23.662], [1.678, 3.578, 20.115], [8.673, 8.711, 20.13], [3.468, 10.142, 21.708], [7.151, 2.571, 11.594], [7.273, 1.959, 14.537], [0.36, 0.268, 16.576], [6.831, 6.398, 16.85], [3.513, 1.434, 19.256], [2.597, 9.617, 14.815], [1.57, 7.377, 15.475], [8.415, 9.995, 17.698], [4.38, 0.992, 15.213], [6.966, 7.529, 18.272], [9.217, 6.26, 19.635], [2.192, 6.273, 14.202], [9.84, 0.685, 18.052], [0.612, 5.166, 13.942], [7.672, 3.077, 15.71], [2.61, 5.058, 15.72]]}, "run_times": ["melt and quench of 2 cells with the learned potential PET-MAD, 64 runs (160 atoms): 2,015 to 5,347 s each on 4 vCPUs (AMD EPYC, Intel Xeon).", "r²SCAN relaxation, 128 runs (160 atoms): 120 to 696 s each on 16 vCPUs (AMD EPYC, Intel Xeon).", "HSE06 single point, 4 runs (160 atoms): 704 to 788 s each on 16 vCPUs (AMD EPYC, Intel Xeon)."]}